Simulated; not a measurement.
{"formula": "K3YU2O9", "space_group": "P-3m1", "property": "refractive index and optical absorption", "method": {"name": "r²SCAN by independent particles, moved to HSE06's gap, without excitons, local fields, phonons or spin–orbit coupling", "program": "dft", "known_error": "In our tests on 54 crystals with direct gaps over 1.2 eV, it missed the refractive index measured below the gap by 3% on average, while Abbe numbers were about a quarter too high, and absorption near the edge was often only half the measured."}, "notes": ["With an empty 5f shell, the real absorption can begin far under HSE06's gap. UO₃'s begins about 1 eV under it (Wei et al., Chem. Sci. 16, 6744, 2025), and uranyl salts absorb from 2.5 eV (Skrodzki et al., Sci. Rep. 8, 11629, 2018), though our HSE06 gives UO₂F₂ a gap of 5.0 eV. If p, d or f levels of uranium form a band edge, spin–orbit coupling mixes them, which can brighten a weak or forbidden transition, though not one that parity forbids. r²SCAN misplaces the f levels of uranium, so the transitions from or to them are unreliable.", "The onsets share the error of HSE06's gap. In our three tests on gaps that end in an empty f level, HSE06 without spin–orbit coupling lay 0 to 1.1 eV above the measured optical gap.", "The remaining notes are on the crystal's structure and ground state.", "Where empty 5f levels set the gap, that in r²SCAN can be far narrower than a hybrid functional's, and we haven't tested it against measurement.", "With spin–orbit coupling a gap in r²SCAN is usually too narrow, so it needn't be nearer the real one than the gap without."], "caution": "Some of these results are doubtful; see the notes after them.", "structure": {"cell": {"a": 6.06, "c": 7.424}, "sites": [["K", "1a", 0, 0, 0], ["K", "2d", "1/3", "2/3", 0.3388], ["Y", "1b", 0, 0, 0.5], ["U", "2d", "1/3", "2/3", 0.8315], ["O", "3e", 0.5, 0, 0], ["O", "6i", 0.1743, 0.8257, 0.677]], "relaxed_in": "r²SCAN", "starting_structure": "a calculated one from the Alexandria database"}, "values": {"refractive_index_at_long_wavelengths": 1.98, "electronic_permittivity": 3.92, "refractive_index_at_589_nm": 2.04, "refractive_index_at_589_nm_by_polarisation": {"across c": 2.03, "along c": 2.04}, "birefringence_at_long_wavelengths": 0.007, "birefringence_at_589_nm": 0.009, "abbe_number": 24, "onset_of_direct_absorption_at_1_per_μm_eV": 4.38, "onset_above_band_gap_eV": 0.56, "onset_of_direct_absorption_at_10_per_μm_eV": 4.44, "direct_absorption_at_589_nm_per_μm": 0, "efficiency_of_an_ideal_solar_cell_0.5_μm_thick_by_direct_absorption_percent": 0.0}, "ground_state": {"method": "r²SCAN", "program": "dft", "energy_above_hull_meV_per_atom": 9, "magnetic_order": "none"}, "notes_on_the_results": {"notes": ["Every transition is moved up by 1.60 eV, which makes the least direct gap 3.90 eV, as in HSE06. The band gap in HSE06 is 3.82 eV, and without phonons nothing is absorbed between the two.", "The transition across r²SCAN's least direct gap, at K, is forbidden or nearly so: its Kane energy 2|p|²/m is under 0.01 eV. No transition at that point up to 3.0 eV higher has a mean Kane energy of 1 eV.", "Direct absorption that is under 1 per μm, but can still matter in a thick piece, begins at the least direct gap of 3.90 eV.", "The polarisations' onsets lie close together: their spread, from where one reaches 1 per μm to where all do, is 0.01 eV.", "Up to 11 eV, the mean ε₂, smoothed by 0.1 eV, has 5 peaks, of which the lowest in energy and the most prominent are 3.7 at 4.9 eV, 3.8 at 6.8 eV, 4.4 at 7.8 eV and 3.9 at 9.2 eV.", "Spin–orbit coupling, which is left out, narrows the least direct gap by 0.47 eV, and may move the onsets by as much."]}, "run_times": {"this_property": ["HSE06 single point with band energies (15 atoms, 36 k-points, bands at 4 k-points): 46 s on 16 vCPUs (Intel Xeon).", "r²SCAN single point with independent-particle optics (15 atoms, 100 k-points, 138 bands, k·p interpolation between the k-points): 86 s on 4 vCPUs (Intel Xeon).", "r²SCAN single point with independent-particle optics (15 atoms, 100 k-points, 1 k-point for the optics, 52 empty bands): 29 s on 4 vCPUs (Intel Xeon).", "Together these used 20 vCPU-minutes."]}}